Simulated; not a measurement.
{"formula": "TbTaO4", "space_group": "C2/c", "property": "point defect", "of": {"defect": "interstitial H"}, "method": {"name": "DD-RSH-CAM supercell at one k-point, with the atoms held where r²SCAN left them after a search in PBEsol, and corrected for its size", "program": "VASP 6.6.1, with our DFT code for the band gap and the permittivities, and pydefect 0.10.1 for the correction", "known_error": "Hydrogen's levels were 0.13 eV from measured ones on average in eight semiconductors, though in wide gaps it came out deep where a shallow state is also seen."}, "notes": ["Charges from +1 to −1 were calculated, in a supercell of 60 atoms whose images lie 9.9 Å apart. There, at one mean-value k-point, away from Γ, VASP relaxed twelve defect structures with PBEsol, and then, with r²SCAN, the best at each charge that the defect held. A relaxation stops, often at its first step in the second functional, once it is predicted to gain under 4 meV more in the first or 8 meV in the second, and that gain is counted. One that runs out of steps may have up to 50 meV left. The size correction (after Kumagai and Oba) uses a static permittivity of 13 to 30 by axis.", "Only its likeliest places were calculated, so a lower one may have been missed. Only the nearest neighbours are listed, so longer bonds may be left out.", "The remaining notes are on the crystal's structure and ground state.", "Tb is calculated as trivalent, with its 4f electrons held in the core, so their moment and levels are left out. Its PAW file is pslibrary's, regenerated with an added f projector that was set by agreement with VASP.", "Tb's filled 4f level can really lie above the anions' bands, and narrow the gap greatly.", "The gap in r²SCAN is usually too narrow, unless a real 4f level lies inside it.", "The ground state's values with spin–orbit coupling are our DFT code's without it, plus the changes that VASP finds in r²SCAN, since our DFT code can't add it with our PAW files that hold 4f electrons in the core."], "caution": "Some of these results are doubtful; see the notes after them.", "values": {"host_band_gap_eV": 6.97, "stable_charges": [1, -1], "transition_levels": [{"charges": "+1/-1", "above_valence_band_eV": 4.97, "below_conduction_band_eV": 2.01}]}, "structure": {"cell": {"a": 7.01, "b": 10.995, "c": 5.07, "beta": 130.61}, "sites": [["Tb", "4e", 0, 0.1313, 0.25], ["Ta", "4e", 0, 0.6017, 0.25], ["O", "8f", 0.1564, 0.2905, 0.6602], ["O", "8f", 0.2421, 0.4686, 0.21]], "relaxed_in": "r²SCAN", "starting_structure": "a calculated one from the Materials Project"}, "ground_state": {"method": "r²SCAN", "program": "our DFT code", "energy_above_hull_meV_per_atom": 0, "magnetic_order_without_4f_moments": "none"}, "notes_on_the_results": {"notes": ["VASP then ran DD-RSH-CAM on four of the defect's structures and on the perfect cell, with the atoms held. Those are the states that were stable in r²SCAN or might become so, and the hybrid hasn't tested any other charge. The valence-band top is the perfect cell's highest level, moved by r²SCAN's step from its k-point to the true top, and the gap of 7.0 eV is DD-RSH-CAM's by our DFT code. These values leave out spin–orbit coupling, which narrows the ground state's gap by 0.04 eV. The 4f electrons of Tb are held in the core, so any band edge, level or trapping that they would bring is left out. DD-RSH-CAM's share of exact exchange falls from 100% at short range to 23% at long range, which is the inverse of the crystal's electronic permittivity, and is half way between at 0.3 Å. Where a band edge is made of d levels whose shell isn't full, DD-RSH-CAM's gap can be far too wide: by 1 to 3 eV in the monoxides from MnO to NiO (Liu et al., 2020, J. Phys.: Condens. Matter 32, 015502). In our tests it is 0.7 eV too wide in TiO₂, whose shell is empty, and in LiCoO₂, whose cobalt has no moment, it is 6.5 eV where HSE06 gives 4.2.", "As the Fermi level rises through the gap, the defect's charge goes from +1 to −1. (+1/−1) lies 4.97 eV above the valence-band top and 2.01 eV below the conduction-band bottom. It takes more than one electron at once (negative U), and there the charge 0 lies 0.58 eV higher.", "Counting from the valence-band top, the study from r²SCAN's energies, in HSE06's gap of 5.7 eV, has (+1/−1) at 4.03 eV. That puts (+1/−1) 1.67 eV below HSE06's conduction-band bottom.", "At a charge of +1, it has 1 O at 1.02 Å. At a charge of −1, it has 1 Ta at 1.81 Å, 2 O at 2.13 to 2.15 Å and 1 Tb at 2.16 Å.", "Another form of this crystal is 4 meV per atom lower, so this one may be unstable to a distortion that this supercell can't hold."]}, "run_times": {"this_property": ["Our DFT code, r²SCAN DFPT permittivity and Born charges with their ground state (12 atoms, 75 k-points, 144-point k-mesh for the field's response in a reduced basis, 672-point k-mesh for the sum of the electric susceptibility): 5.8 min on 4 vCPUs (Intel Xeon Platinum 8488C).", "Our DFT code, RPA@r²SCAN dielectric matrix at one q-point with its ground state (12 atoms, 4 k-points, 1,331 empty bands, 150 eV screening cutoff): 16 s on 16 vCPUs (AMD EPYC).", "Our DFT code, DD-RSH-CAM single point (12 atoms, 45 k-points): 34 s on 16 vCPUs (Intel Xeon).", "Our DFT code, DD-RSH-CAM's screened stand-in single point with band energies (12 atoms, 45 k-points, bands at 5 k-points): 1.8 min on 16 vCPUs (Intel Xeon).", "Our DFT code, r²SCAN single point (12 atoms, 75 k-points): 6 s on 4 vCPUs (AMD EPYC).", "Our DFT code, HSE06 single point with band energies (12 atoms, 45 k-points, bands at 5 k-points): 50 s on 16 vCPUs (AMD EPYC).", "Our DFT code, r²SCAN single point with band energies (12 atoms, 128 k-points, bands at 4 k-points): 6 s on 4 vCPUs (AMD EPYC).", "Our DFT code, r²SCAN DFPT Γ-point phonons, permittivity and Born charges with their ground state (12 atoms, 75 k-points, 144-point k-mesh for the field's response in a reduced basis, 672-point k-mesh for the sum of the electric susceptibility): 3.7 min on 16 vCPUs (AMD EPYC).", "pydefect, finite-size charge corrections, 21 runs: 2 s each on 4 vCPUs, summing to 42 s.", "Its runs, timed or not, include those on the perfect crystal, and the semilocal search for the defect's structures."]}}